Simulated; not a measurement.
{"formula": "Sr6Ga2N", "space_group": "P2_1/c", "property": "orbital make-up of the electronic states", "method": {"name": "r²SCAN, with Löwdin's projections of the states", "program": "our DFT code", "known_error": "In our tests on 61 crystals, our DFT code and VASP agreed within 0.05 eV on a centre and 1 point on a share nine times in ten, but another choice of orbitals often changes a share by 10 to 60% of itself, and typically moves a centre by 0.1 eV, or by 0.3 for an early metal's d and 0.7 for a metal's p."}, "notes": ["Our DFT code projects the states on free atoms' orbitals, made orthogonal by Löwdin's method, and our own script averages over energy, so counts and shares are approximate.", "A shell's centre is the mean energy of the middle 80% of its filled states, over all its element's atoms, and its marks are the means around their 10% and 90% points. Its count includes its share of the bonds, so a formally empty shell has one too.", "What a shell has below the lowest energy that is counted, as in the 2s bands of N, O and F, is left out, so its count can be short.", "Energies are from the Fermi level, and states are counted down to −12 eV, or −17 for Ga 4s. A shell may have gaps between its marks, so its centre is a mean and needn't be a level. Weight in a distant band can pull a mark far out, and the centre too.", "Densities of states are of both spins, and are converged to about 5%, except beside narrow peaks and in dips. Those at the Fermi level are averaged over about 0.1 eV, so beside a steep edge they take in its tail.", "The rest of the states lies in shells that aren't named, such as most elements' outer s, or in no orbital, as between the atoms. Most metals' empty p shells aren't projected on, so their neighbours' counts and shares take in part of that weight.", "The empty d shell of Sr is projected on for the shares, and not for the counts.", "The d shell of Sr is wide enough to take in part of the neighbours' states, so its weight at the Fermi level can be too high."], "caution": "The crystal's structure or ground state is in some doubt; see the notes after the results.", "values": {"filled_shells": {"Ga 4s": {"electrons_per_atom": 1.7, "centre_eV": -5.5, "lower_mark_eV": -6.0, "upper_mark_eV": -3.9}, "Ga 4p": {"electrons_per_atom": 3.4, "centre_eV": -0.78, "lower_mark_eV": -1.8, "upper_mark_eV": -0.2}, "N 2p": {"electrons_per_atom": 4.9, "centre_eV": -2.08, "lower_mark_eV": -2.4, "upper_mark_eV": -1.1}}, "states_at_the_fermi_level_per_eV_per_atom": 0.17, "mean_states_per_eV_per_atom_in_ranges_from_the_fermi_level": {"−1.5 to 0 eV": 0.72, "−0.3 to 0 eV": 0.75, "0 to 0.3 eV": 0.46, "0 to 1.5 eV": 0.52}, "shares_at_the_fermi_level_percent": {"Ga 4p": 46, "Sr 4d": 46, "N 2p": 1, "the rest": 7}, "states_at_the_fermi_level_per_eV_per_atom_of_its_element": {"Sr 4d": 0.12, "Ga 4s": 0.002, "Ga 4p": 0.35, "N 2p": 0.016}}, "structure": {"cell": {"a": 7.263, "b": 7.701, "c": 13.111, "beta": 123.34}, "sites": [["Sr", "4e", 0.1439, 0.0205, 0.231], ["Sr", "4e", 0.219, 0.7135, 0.0413], ["Sr", "4e", 0.3325, 0.1816, 0.0423], ["Ga", "4e", 0.2719, 0.0662, 0.7478], ["N", "2a", 0, 0, 0]], "relaxed_in": "r²SCAN", "starting_structure": "a calculated one from the Alexandria database"}, "ground_state": {"method": "r²SCAN", "program": "our DFT code", "energy_above_hull_meV_per_atom": 14, "magnetic_order": "antiferromagnetic", "kind_of_order_is_decided_in_this_method": false}, "notes_on_the_results": {"notes": ["Within 1.5 eV of the Fermi level the density of states, per eV and atom and averaged over about 0.1 eV, is highest (1.07) at +1.35 eV. Unaveraged, it is under 0.002, as in a gap or a very light band, from about +0.45 to +0.75 eV.", "The remaining notes are on the crystal's structure and ground state.", "The magnetic order is undecided, since the lowest states are too close to rank with confidence. DFT often gives a metal weak moments that the real one lacks, so this one's may not be real."]}, "run_times": {"this_property": ["Our DFT code, r²SCAN single point with density of states, 2 runs (36 atoms, 45 k-points, 324-point k-mesh for the density of states, spin-polarised): 6.3 to 6.7 min each on 16 vCPUs (AMD EPYC).", "Of these, the runs added for the analysis of the shells (methods run: r²SCAN) used 1.8 vCPU-hours.", "Of these, the runs added for the analysis of the Fermi level (methods run: r²SCAN) used 1.7 vCPU-hours.", "A calculation may also rest on runs that weren't added for it."]}}